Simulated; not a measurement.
{"formula": "Ga3AlN4", "space_group": "Cm", "property": "point defect", "of": {"defect": "interstitial Ga"}, "method": {"name": "HSE06 supercell at one k-point, with the atoms held where r²SCAN left them after a search in PBEsol, and corrected for its size", "program": "VASP 6.6.1, with our DFT code for the band gap and the permittivities, and pydefect 0.10.1 for the correction", "known_error": "This sort of defect wasn't checked systematically, but donors' levels deeper than 0.1 eV were 0.3 eV from measured ones on average, and anion vacancies' 0.5 eV."}, "notes": ["Charges from +3 to +1 were calculated, in a supercell of 72 atoms whose images lie 9.5 Å apart. There, at one mean-value k-point, away from Γ, VASP relaxed six defect structures with PBEsol, and then, with r²SCAN, the best at each charge that the defect held. A relaxation stops, often at its first step in the second functional, once it is predicted to gain under 4 meV more in the first or 8 meV in the second, and that gain is counted. One that runs out of steps may have up to 50 meV left. The size correction (after Kumagai and Oba) uses a static permittivity of 9.0 to 10.1 by axis.", "Each charge's spin was chosen in PBEsol, at a k-point that splits degenerate levels, so a higher one may be the true one. Only its likeliest places were calculated, so a lower one may have been missed. Only the nearest neighbours are listed, so longer bonds may be left out.", "The remaining notes are on the crystal's structure and ground state.", "The gap in r²SCAN is typically 20 to 30% too narrow, by our tests."], "caution": "Some of these results are doubtful; see the notes after them.", "values": {"host_band_gap_eV": 3.73, "stable_charges": [3, 2, 1, 0], "further_charges_may_be_stable": true, "transition_levels": [{"charges": "+3/+2", "above_valence_band_eV": 2.28, "below_conduction_band_eV": 1.45}, {"charges": "+2/+1", "above_valence_band_eV": 2.39, "below_conduction_band_eV": 1.34}, {"charges": "+1/0", "above_valence_band_eV": 3.69, "below_conduction_band_eV": 0.04, "kind": "shallow donor"}]}, "structure": {"cell": {"a": 11.647, "b": 3.164, "c": 5.477, "beta": 118.05}, "sites": [["Ga", "2a", 0, 0, 0], ["Ga", "2a", 0.2487, 0, 0.5817], ["Ga", "2a", 0.498, 0, 0.4964], ["Al", "2a", 0.7482, 0, 0.0808], ["N", "2a", 0.1908, 0, 0.1837], ["N", "2a", 0.4379, 0, 0.7712], ["N", "2a", 0.6879, 0, 0.6937], ["N", "2a", 0.9332, 0, 0.2651]], "relaxed_in": "r²SCAN", "starting_structure": "an ordered model of a disordered alloy, made by putting other elements into a structure from the Materials Project or the Crystallography Open Database and relaxing it with the learned potential PET-OMat"}, "ground_state": {"method": "r²SCAN", "program": "our DFT code", "energy_above_hull_meV_per_atom": 4, "magnetic_order": "none"}, "notes_on_the_results": {"notes": ["VASP then ran HSE06 on three of the defect's structures and on the perfect cell, with the atoms held. Those are the states that were stable in r²SCAN or might become so, and the hybrid hasn't tested any other charge. The valence-band top is the perfect cell's highest level, moved by r²SCAN's step from its k-point to the true top, and the gap of 3.7 eV is HSE06's by our DFT code.", "As the Fermi level rises through the gap, the defect's charge goes from +3 to +2, then +1, then 0. (+3/+2) lies 2.28 eV above the valence-band top and 1.45 eV below the conduction-band bottom. (+2/+1) lies 2.39 eV above the valence-band top and 1.34 eV below the conduction-band bottom. (+1/0) is shallow: no supercell had that charge, and a hydrogen-like model with a calculated band mass of 0.22 free-electron masses binds it by roughly 0.035 eV. No negative state was found to be stable in the gap.", "Counting from the valence-band top, the study from r²SCAN's energies, in the same gap, has (+3/+2) at 2.15 eV; (+2/+1) at 2.35 eV; (+1/0) shallow, about 0.035 eV from the conduction-band bottom by a hydrogen-like model.", "At a charge of +3, it has 6 N at 1.96 to 2.33 Å, 1 Ga at 2.34 Å and 2 Al at 2.34 Å. At a charge of +2, with one unpaired electron and 41% of the atoms' spin on one Ga, it has 3 N at 1.97 Å and 3 Ga at 2.39 Å. At a charge of +1, it has 3 N at 2.02 Å and 3 Ga at 2.36 Å.", "No run was made at a charge of 0, so a deeper state there isn't ruled out. No run was made at a negative charge, since the search stops where PBEsol shows no level of the defect's own for more electrons, so such a state isn't ruled out. No search was made for a distortion that traps its electron on the host's atoms, and one so light is taken to stay free.", "A shallow level's depth isn't the hybrid's own, since the model takes its mass and permittivity from the study in r²SCAN. The charge +2 is stable by only 0.06 eV, which is within this method's error, so it may not be stable at all. HSE06 often makes so wide a gap too narrow, by a few tenths of an eV or, in the widest, by over 2 eV, so levels may lie further from one edge or both than is given, and one just inside the true gap may be missed.", "Another form of this crystal is 1 meV per atom lower, so this one may be unstable to a distortion that this supercell can't hold."]}, "run_times": {"this_property": ["Our DFT code, r²SCAN single point (8 atoms, 120 k-points): 7 s on 4 vCPUs (AMD EPYC).", "Our DFT code, HSE06 single point (8 atoms, 135 k-points): 28 s on 16 vCPUs (AMD EPYC).", "Our DFT code, r²SCAN single point with band energies (8 atoms, 243 k-points, bands at 4 k-points): 7 s on 4 vCPUs (AMD EPYC).", "Our DFT code, r²SCAN DFPT Γ-point phonons, permittivity and Born charges with their ground state (8 atoms, 200 k-points, further k-points of its own for the field's response): 19 s on 16 vCPUs (AMD EPYC).", "pydefect, finite-size charge corrections, 12 runs: 2 to 4 s each on 4 vCPUs, summing to 30 s.", "Its runs, timed or not, include those on the perfect crystal, and the semilocal search for the defect's structures."]}}